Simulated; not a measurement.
{"formula": "YPdAl", "space_group": "Pbcm", "property": "plasma frequency and Fermi velocity", "method": {"name": "r²SCAN", "program": "The DFT code and BoltzTraP2 26.3.1", "known_error": "In our tests on 28 metals, its plasma frequencies missed the measured ones by 13% in the median and were mostly too high, most of all in the magnets Fe and FeSn, at 1.7 and 2.6 times the measured."}, "notes": ["BoltzTraP2 interpolated the bands from 999 irreducible k-points. The sums over the Fermi surface are at 300 K, without spin–orbit coupling. The plasma frequency is Drude's, unscreened. All electrons are taken to have one mean free path λ, which isn't calculated. Correlations that make electrons heavier are left out."], "caution": "The crystal's structure or ground state is in some doubt; see the notes after the results.", "values": {"plasma_frequency_eV": 3.26, "rms_fermi_velocity_1e5_m_per_s": 3.42, "resistivity_times_mean_free_path_1e-16_ohm_m2": 17.7, "lowest_plasma_frequency_eV": 2.95, "highest_plasma_frequency_eV": 3.75, "resistivity_times_mean_free_path_along_best_axis_1e-16_ohm_m2": 13.8, "resistivity_times_mean_free_path_along_worst_axis_1e-16_ohm_m2": 21.2}, "structure": {"cell": {"a": 5.496, "b": 7.925, "c": 5.486}, "sites": [["Y", "4d", 0.1494, 0.102, 0.25], ["Pd", "4d", 0.3594, 0.4617, 0.25], ["Al", "4c", 0.6425, 0.25, 0]], "relaxed_in": "r²SCAN", "starting_structure": "a calculated one from the Alexandria database"}, "ground_state": {"method": "r²SCAN", "program": "dft", "energy_above_hull_meV_per_atom": 34, "magnetic_order": "none"}, "notes_on_the_results": {"notes": ["The plasma frequency is 3.75 eV along c, 3.01 along a and 2.95 along b, with a root mean square of 3.26. On their own k-mesh, these sums have 0.69 states per eV and atom at the Fermi level.", "The resistivity times λ is 13.8 × 10⁻¹⁶ Ω m² along c, 20.1 along a and 21.2 along b, with a harmonic mean of 17.7.", "The remaining notes are on the crystal's structure and ground state.", "The crystal lies 34 meV per atom above another structure of this formula, one from the Materials Project in space group Pnma."]}, "run_times": {"this_property": ["r²SCAN single point with band energies, 7 runs (12 atoms, 200 k-points): from 9 s (bands at 64 k-points) to 94 s (bands at 999 k-points) on 16 vCPUs (Intel Xeon), summing to 3.7 min.", "BoltzTraP2, band interpolation and Boltzmann transport, 4 runs (12 atoms, 8 bands): from 3 s (64 irreducible k-points) to 6 s (999 irreducible k-points) on 4 vCPUs (AMD EPYC), summing to 15 s.", "Together these used 60 vCPU-minutes."]}}